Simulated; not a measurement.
{"formula": "C6H18B3Cl6N3Si3", "space_group": "R3c", "property": "orbital make-up of the electronic states", "method": {"name": "r²SCAN+rVV10, with Löwdin's projections of the states", "program": "our DFT code", "known_error": "In our tests on 61 crystals, our DFT code and VASP agreed within 0.05 eV on a centre and 1 point on a share nine times in ten, but another choice of orbitals often changes a share by 10 to 60% of itself, and typically moves a centre by 0.1 eV, or by 0.3 for an early metal's d and 0.7 for a metal's p."}, "notes": ["Our DFT code projects the states on free atoms' orbitals, made orthogonal by Löwdin's method, and our own script averages over energy, so counts and shares are approximate.", "A shell's centre is the mean energy of the middle 80% of its filled states, over all its element's atoms, and its marks are the means around their 10% and 90% points. Its count includes its share of the bonds, so a formally empty shell has one too.", "Energies are from the valence-band top, and states are counted down to −12 eV. A shell may have gaps between its marks, so its centre is a mean and needn't be a level. Weight in a distant band can pull a mark far out, and the centre too.", "The shares of the highest filled and the lowest empty state are means over any states that are degenerate with them. Those within 0.3 eV can differ, since a flatter band nearby can outweigh that state.", "The remaining notes are on the crystal's structure and ground state.", "In a crystal of molecules, the gap in r²SCAN+rVV10 was typically 35 to 45% narrower than by G₀W₀ in our tests."], "caution": "Some of these results are doubtful; see the notes after them.", "structure": {"cell": {"a": 16.765, "c": 12.107}, "sites": [["N", "18b", 0.005, 0.0862, 0], ["H", "18b", 0.0085, 0.1481, -0.0023], ["H", "18b", 0.0494, 0.234, 0.5294], ["H", "18b", 0.0604, 0.5415, 0.9653], ["H", "18b", 0.0782, 0.2511, 0.179], ["H", "18b", 0.0792, 0.1591, 0.7488], ["H", "18b", 0.1659, 0.4272, 0.2011], ["Si", "18b", 0.1263, 0.4442, 0.0142], ["B", "18b", 0.0893, 0.0052, 0.4993], ["C", "18b", 0.0821, 0.2249, 0.2601], ["C", "18b", 0.1582, 0.4807, 0.1588], ["Cl", "18b", 0.0201, 0.3636, 0.6741], ["Cl", "18b", 0.1981, 0.4281, 0.4436]], "relaxed_in": "r²SCAN+rVV10", "starting_structure": "a measured one from the Crystallography Open Database"}, "values": {"filled_shells": {"N 2p": {"electrons_per_atom": 4.2, "centre_eV": -3.48, "lower_mark_eV": -7.1, "upper_mark_eV": -0.1}, "H 1s": {"electrons_per_atom": 0.7, "centre_eV": -5.45, "lower_mark_eV": -11.7, "upper_mark_eV": -2.3}, "Si 3p": {"electrons_per_atom": 1.5, "centre_eV": -4.37, "lower_mark_eV": -11.5, "upper_mark_eV": -1.6}, "B 2p": {"electrons_per_atom": 1.6, "centre_eV": -3.53, "lower_mark_eV": -9.9, "upper_mark_eV": -0.5}, "C 2p": {"electrons_per_atom": 3.6, "centre_eV": -3.09, "lower_mark_eV": -5.1, "upper_mark_eV": -0.9}, "Cl 3p": {"electrons_per_atom": 5.4, "centre_eV": -2.09, "lower_mark_eV": -4.7, "upper_mark_eV": -1.0}}, "shares_within_0.3_eV_of_the_valence_band_top_percent": {"N 2p": 70, "C 2p": 9, "B 2p": 9, "Cl 3p": 6, "Si 3p": 2, "H 1s": 1, "the rest": 2}, "shares_within_0.3_eV_of_the_conduction_band_bottom_percent": {"B 2p": 34, "Si 3p": 16, "Cl 3p": 9, "H 1s": 9, "N 2p": 8, "C 2p": 1, "the rest": 23}, "shares_of_the_highest_filled_state_percent": {"N 2p": 67, "C 2p": 11, "Cl 3p": 9, "B 2p": 8, "Si 3p": 3, "H 1s": 1, "the rest": 1}, "shares_of_the_lowest_empty_state_percent": {"H 1s": 33, "Cl 3p": 4, "Si 3p": 3, "C 2p": 1, "B 2p": 1, "the rest": 58}}, "ground_state": {"method": "r²SCAN+rVV10", "program": "our DFT code", "energy_above_hull_meV_per_atom": 49, "magnetic_order": "none"}, "notes_on_the_results": {"notes": ["What a shell has below the lowest energy that is counted, as in the 2s bands of N, O and F, is left out, so its count can be short. That limit may run through a band here, so the marks and centres of H 1s and Si 3p may depend on it.", "The rest of the states lies in shells that aren't named, such as most elements' outer s, or in no orbital, as between the atoms. At the lowest empty state it is so large that the named shells are a poor description.", "The remaining notes are on the crystal's structure and ground state.", "Its volume ends 8% smaller than in the measured structure from which it began. The calculation leaves out thermal and zero-point expansion."]}, "run_times": {"this_property": ["Our DFT code, r²SCAN+rVV10 single point with density of states (78 atoms, 3×3×3 k-mesh, 6×6×6 k-mesh for the density of states): 2.7 min on 16 vCPUs (AMD EPYC)."]}}